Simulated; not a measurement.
{"formula": "Ba2InBi2", "space_group": "P4/mbm", "property": "orbital make-up of the electronic states", "method": {"name": "r²SCAN+rVV10, with Löwdin's projections of the states", "program": "our DFT code", "known_error": "In our tests on 61 crystals, our DFT code and VASP agreed within 0.05 eV on a centre and 1 point on a share nine times in ten, but another choice of orbitals often changes a share by 10 to 60% of itself, and typically moves a centre by 0.1 eV, or by 0.3 for an early metal's d and 0.7 for a metal's p."}, "notes": ["Our DFT code projects the states on free atoms' orbitals, made orthogonal by Löwdin's method, and our own script averages over energy, so counts and shares are approximate.", "A shell's centre is the mean energy of the middle 80% of its filled states, over all its element's atoms, and its marks are the means around their 10% and 90% points. Its count includes its share of the bonds, so a formally empty shell has one too.", "Energies are from the Fermi level, and states are counted down to −17 eV. A shell may have gaps between its marks, so its centre is a mean and needn't be a level. Weight in a distant band can pull a mark far out, and the centre too.", "Densities of states are of both spins, and are converged to about 5%, except beside narrow peaks and in dips. Those at the Fermi level are averaged over about 0.1 eV, so beside a steep edge they take in its tail.", "The rest of the states lies in shells that aren't named, such as most elements' outer s, or in no orbital, as between the atoms. Most metals' empty p shells aren't projected on, so their neighbours' counts and shares take in part of that weight.", "The empty d shell of Ba is projected on for the shares, and not for the counts.", "The d shell of Ba is wide enough to take in part of the neighbours' states, so its weight at the Fermi level can be too high.", "These states are calculated without spin–orbit coupling, which would split Ba 5p, Bi 6p and In 5p."], "caution": "The crystal's structure or ground state is in some doubt; see the notes after the results.", "values": {"filled_shells": {"Ba 5p": {"electrons_per_atom": 6.0, "centre_eV": -14.29, "lower_mark_eV": -14.5, "upper_mark_eV": -13.9}, "In 5s": {"electrons_per_atom": 1.7, "centre_eV": -4.85, "lower_mark_eV": -5.7, "upper_mark_eV": -1.4}, "In 5p": {"electrons_per_atom": 2.1, "centre_eV": -1.8, "lower_mark_eV": null, "upper_mark_eV": -0.4}, "Bi 6s": {"electrons_per_atom": 1.8, "centre_eV": -10.91, "lower_mark_eV": -12.2, "upper_mark_eV": -8.8}, "Bi 6p": {"electrons_per_atom": 4.1, "centre_eV": -2.4, "lower_mark_eV": -5.2, "upper_mark_eV": -1.1}}, "states_at_the_fermi_level_per_eV_per_atom": 0.41, "mean_states_per_eV_per_atom_in_ranges_from_the_fermi_level": {"−1.5 to 0 eV": 0.47, "−0.3 to 0 eV": 0.25, "0 to 0.3 eV": 0.56, "0 to 1.5 eV": 0.55}, "shares_at_the_fermi_level_percent": {"Ba 5d": 40, "In 5p": 25, "Bi 6p": 23, "In 5s": 4, "Bi 6s": 4, "the rest": 5}, "states_at_the_fermi_level_per_eV_per_atom_of_its_element": {"Ba 5d": 0.41, "In 5s": 0.079, "In 5p": 0.5, "Bi 6s": 0.036, "Bi 6p": 0.23}}, "structure": {"cell": {"a": 8.699, "c": 5.052}, "sites": [["Ba", "4g", 0.1769, 0.6769, 0], ["In", "2b", 0, 0, 0.5], ["Bi", "4h", 0.3766, 0.8766, 0.5]], "relaxed_in": "r²SCAN+rVV10", "starting_structure": "a calculated one from the Alexandria database"}, "ground_state": {"method": "r²SCAN+rVV10", "program": "our DFT code", "energy_above_hull_meV_per_atom": 95, "magnetic_order": "none"}, "notes_on_the_results": {"notes": ["Part of In 5p lies far down, among the s bands, which pull its lower mark down to −7.8 eV, so that isn't given as a value.", "Within 1.5 eV of the Fermi level the density of states, per eV and atom and averaged over about 0.1 eV, is highest (0.92) at −1.25 eV. Within 1.5 eV of the Fermi level it is lowest (0.23) at −0.25 eV.", "The remaining notes are on the crystal's structure and ground state.", "Another structure of this formula, one from Alexandria in space group Cmc2_1, lies 25 meV per atom below the crystal."]}, "run_times": {"this_property": ["Our DFT code, r²SCAN+rVV10 single point with density of states, 2 runs (10 atoms, 112 k-points, 832-point k-mesh for the density of states): 48 to 62 s each on 16 vCPUs (Intel Xeon).", "Of these, the runs added for the analysis of the shells (methods run: r²SCAN+rVV10) used 13 vCPU-minutes.", "Of these, the runs added for the analysis of the Fermi level (methods run: r²SCAN+rVV10) used 17 vCPU-minutes.", "A calculation may also rest on runs that weren't added for it."]}}